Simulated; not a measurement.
{"formula": "CsGdHgSe3", "space_group": "Cmcm", "property": "the gap in a hybrid made for molecules, with unscreened exchange at long range", "method": {"name": "a long-range corrected hybrid, starting from the crystal as relaxed in r²SCAN+rVV10", "program": "dft", "settings": {"hybrid": "CAM-B3LYP"}, "run_in": "CAM-B3LYP", "as_run": ["The DFT code calculated the crystal as relaxed in r²SCAN+rVV10, with no atom moved and in its magnetic order, in CAM-B3LYP, which has 19% exact exchange at short range and 65% at long range, with parameters fitted to molecules."], "in_general": "CAM-B3LYP (Yanai et al., 2004) and LC-ωPBE (Vydrov and Scuseria, 2006) lack a crystal's screening. Spin–orbit coupling and zero-point motion are left out. Allowing for those, in our tests CAM-B3LYP's gaps were 1 to 3 eV too wide in semiconductors and main-group oxides, and LC-ωPBE's 4 to 5, reaching 5 and 7 with partly filled d shells. CAM-B3LYP was within about 1 eV in alkali halides and alkaline-earth fluorides. The DFT code gives the levels and the moments. Our own scripts find the band edges, taking levels between the k-mesh's points from a like hybrid of shorter range."}, "notes": ["The DFT code calculated the crystal as relaxed in r²SCAN+rVV10, with no atom moved and in its magnetic order, in CAM-B3LYP, which has 19% exact exchange at short range and 65% at long range, with parameters fitted to molecules."], "values": {"band_gap_by_CAM-B3LYP_in_eV": 4.86}, "structure": {"cell": {"a": 4.27, "b": 15.812, "c": 11.096}, "sites": [["Cs", "4c", 0, 0.2564, 0.25], ["Gd", "4a", 0, 0, 0], ["Hg", "4c", 0, 0.5479, 0.25], ["Se", "4c", 0, 0.9395, 0.25], ["Se", "8f", 0, 0.3768, 0.5421]], "relaxed_in": "r²SCAN+rVV10", "starting_structure": "a measured one from the Crystallography Open Database"}, "notes_on_the_results": {"notes": ["Band gap (CAM-B3LYP): 4.86 eV, direct. That is in the zone of the magnetic cell, which is twice as large as the crystal's primitive cell and folds its bands. r²SCAN+rVV10's own gap is 1.85 eV, and direct.", "Moments in CAM-B3LYP: Gd 6.99 (6.99 before) μB, with a net moment of 0.00 μB per formula unit."]}, "run_times": {"this_calculation": ["CAM-B3LYP single point (24 atoms, 12 k-points, spin-polarised): 8.8 min on 32 vCPUs (Intel Xeon).", "The DFT code, double-range-separated hybrid single point with band energies (24 atoms, 12 k-points, bands at 6 k-points, spin-polarised): 23 min on 32 vCPUs (Intel Xeon).", "Together these used 17 vCPU-hours."]}}